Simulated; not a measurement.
{"formula": "Y3FePt12", "space_group": "P4/mmm", "property": "Bader charges", "method": {"name": "r²SCAN, with Bader's analysis of the density", "program": "our DFT code", "known_error": "In our tests on over 100 crystals, our DFT code's and VASP's mean charges of an element differed by 0.01 e in the median, and by about 0.3 e at most, in perchlorates, where our DFT code's match a calculation with all the electrons."}, "notes": ["Sites are numbered by element in the order of the structure's list, and are given only where an element's atoms differ by 0.05 e or more.", "A Bader charge is not an oxidation state: in a salt it's usually smaller, and in an alloy it also counts how the atoms share the space.", "Our own script averages the atoms' charges, and gives any maximum of the density on a bond between two like atoms of a non-metal or metalloid to those atoms.", "Electrons between the atoms, as in an electride, count as an atom's unless the density has a maximum there.", "The values leave out spin–orbit coupling.", "The remaining notes are on the crystal's structure and ground state.", "r²SCAN puts the magnetic metals Cr, Fe and Co too low in energy beside many of their compounds, so one that has been made can seem unstable, most of all where that element is among its competing phases.", "r²SCAN can give a metal moments that are too large, or that the real one lacks, and can choose the wrong order."], "caution": "The crystal's structure or ground state is in some doubt; see the notes after the results.", "structure": {"cell": {"a": 4.055, "c": 16.128}, "sites": [["Y", "1a", 0, 0, 0], ["Y", "2g", 0, 0, 0.2562], ["Fe", "1b", 0, 0, 0.5], ["Pt", "1c", 0.5, 0.5, 0], ["Pt", "1d", 0.5, 0.5, 0.5], ["Pt", "2h", 0.5, 0.5, 0.2578], ["Pt", "4i", 0, 0.5, 0.1286], ["Pt", "4i", 0, 0.5, 0.3875]], "relaxed_in": "r²SCAN", "starting_structure": "a calculated one from the Alexandria database"}, "values": {"mean_charges_e": {"Y": 1.8, "Fe": 1.06, "Pt": -0.54}, "charges_of_unlike_sites_e": {"Pt1": -0.62, "Pt2": -0.27, "Pt3": -0.63, "Pt4": -0.6, "Pt5": -0.48}, "mean_basin_volumes_Å3": {"Y": 12.1, "Fe": 9.7, "Pt": 18.3}}, "ground_state": {"method": "r²SCAN", "program": "our DFT code", "energy_above_hull_meV_per_atom": 13, "magnetic_order": "antiferromagnetic", "kind_of_order_is_decided_in_this_method": false}, "notes_on_the_results": {"notes": ["The remaining notes are on the crystal's structure and ground state.", "The magnetic order is undecided, since the lowest states are too close to rank with confidence."]}, "run_times": {"this_property": ["Our DFT code, r²SCAN single point with Bader charges (32 atoms, 512 k-points, spin-polarised): 3.8 min on 16 vCPUs (Intel Xeon)."]}}